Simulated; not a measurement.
{"formula": "Rb3Bi(PO4)2", "space_group": "P-3m1", "property": "refractive index and optical absorption", "method": {"name": "r²SCAN by independent particles, moved to HSE06's gap, without excitons, local fields, phonons or spin–orbit coupling", "program": "dft", "known_error": "In our tests on 54 crystals with direct gaps over 1.2 eV, it missed the refractive index measured below the gap by 3% on average, while Abbe numbers were about a quarter too high, and absorption near the edge was often only half the measured."}, "notes": ["If p, d or f levels of Bi form a band edge, spin–orbit coupling mixes them, which can brighten a weak or forbidden transition, though not one that parity forbids.", "The onsets share the error of HSE06's gap. In our tests on 56 compounds of Tl, Pb or Bi, HSE06 without spin–orbit coupling missed the measured gap by 0.5 eV on average, and was usually too wide.", "The remaining notes are on the crystal's structure and ground state.", "With spin–orbit coupling a gap in r²SCAN is usually too narrow, so it needn't be nearer the real one than the gap without."], "caution": "Some of these results are doubtful; see the notes after them.", "structure": {"cell": {"a": 5.776, "c": 8.163}, "sites": [["Rb", "1a", 0, 0, 0], ["Rb", "2d", "1/3", "2/3", 0.2529], ["Bi", "1b", 0, 0, 0.5], ["P", "2d", "1/3", "2/3", 0.737], ["O", "2d", "1/3", "2/3", 0.922], ["O", "6i", 0.187, 0.813, 0.6716]], "relaxed_in": "r²SCAN", "starting_structure": "a calculated one from the Alexandria database"}, "values": {"refractive_index_at_long_wavelengths": 1.7, "electronic_permittivity": 2.88, "refractive_index_at_589_nm": 1.72, "refractive_index_at_589_nm_by_polarisation": {"across c": 1.71, "along c": 1.73}, "birefringence_at_long_wavelengths": 0.009, "birefringence_at_589_nm": 0.01, "abbe_number": 45, "onset_of_direct_absorption_at_1_per_μm_eV": 5.97, "onset_above_band_gap_eV": 0.75, "onset_of_direct_absorption_at_10_per_μm_eV": 6.04, "direct_absorption_at_589_nm_per_μm": 0, "efficiency_of_an_ideal_solar_cell_0.5_μm_thick_by_direct_absorption_percent": 0.0}, "ground_state": {"method": "r²SCAN", "program": "dft", "energy_above_hull_meV_per_atom": 10, "magnetic_order": "none"}, "notes_on_the_results": {"notes": ["Every transition is moved up by 0.97 eV, which makes the least direct gap 5.49 eV, as in HSE06. The band gap in HSE06 is 5.23 eV, and without phonons nothing is absorbed between the two.", "The transition across r²SCAN's least direct gap, at A, is weak: its Kane energy 2|p|²/m is 0.08 eV, as a mean over polarisations (0.12 across c and 0.00 along c). That is summed over the 2 transitions within about 0.03 eV of the lowest. The first transition at that point whose mean Kane energy is 1 eV or more lies 0.79 eV higher.", "Direct absorption that is under 1 per μm, but can still matter in a thick piece, begins at the least direct gap of 5.49 eV.", "The polarisations' onsets lie close together: their spread, from where one reaches 1 per μm to where all do, is 0.04 eV.", "Up to 12 eV, the mean ε₂, smoothed by 0.1 eV, has peaks of 2.0 at 6.3 eV, 2.9 at 6.9 eV, 3.2 at 8.0 eV and 3.0 at 11.8 eV.", "Spin–orbit coupling, which is left out, narrows the least direct gap by 0.94 eV, and may move the onsets by as much.", "The remaining notes are on the crystal's structure and ground state.", "Without spin–orbit coupling, a wide gap in r²SCAN of an oxide of Bi is typically within about 10% of the measured edge of absorption."]}, "run_times": {"this_property": ["HSE06 single point with band energies (14 atoms, 36 k-points, bands at 4 k-points): 12 s on 16 vCPUs (AMD EPYC).", "r²SCAN single point with independent-particle optics (14 atoms, 100 k-points, 98 bands, k·p interpolation between the k-points): 45 s on 4 vCPUs (Intel Xeon).", "r²SCAN single point with independent-particle optics (14 atoms, 100 k-points, 1 k-point for the optics, 30 empty bands): 24 s on 4 vCPUs (Intel Xeon).", "Together these used 7.8 vCPU-minutes."]}}